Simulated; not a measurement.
{"material": "Fm-3m CoSi₂(111) on Fm-3m NiSi₂(111)", "family": "joints between two conductors", "design": {"substrate": "NiSi2", "film": "CoSi2", "fit": 1}, "method": "One abrupt interface between two stoichiometric slabs in vacuum, at 0 K, with the film strained to the substrate. Indices are on the axes of each space group's standard setting. Each crystal was relaxed beforehand in r²SCAN+rVV10 in VASP. The learned potential PET-MAD ranked its faces and endings, and with D3 chose the arrangement, and but for magnetic metals and some other magnets set the film's thinning and inner displacements and each slab's far face, which DFT holds as they are. r²SCAN+rVV10 in our DFT code (PAW, 480 eV, dipole correction) relaxed up to 6 Å on each side of the interface, and the same atoms of each slab alone, for up to three pairs of endings. The values are those of the pair with the highest work of separation less the cost of its two cuts, which is the potential's less what the bare slabs gain in DFT.", "check_against_measurements": {"summary": "The works were compared with published values for 30 pairs. The 6 pairs of solid elements, whose values rest on estimated surface energies, were 0.27 J/m² off (root mean square), but the 24 of a metal on a carbide, nitride or boride, mostly measured as liquid drops and then raised by 28% (the median by which the solid metals' calculated surface energies exceed their liquids' measured surface tensions), were 1.3 J/m² too high on average, and their differences hardly beat predicting none (1.15 against 1.26 J/m²). The work functions of 41 faces, nearly all of elements, were 0.31 eV off, and 0.11 eV too low on average. Works between other compounds, and the distance, are unchecked. About a fifth of the library was added after this comparison: most of its magnets, ordered alloys and semimetals, every crystal of over 24 atoms, and those with Pr, Nd or a noble gas.", "properties": {"work of separation": {"bar": "missed, with an error in a change of 1.18 J/m², against a bar of 0.45 and 1.44 for predicting no change", "least_change_taken_as_resolved": "1.45 J/m²"}, "contact potential": {"bar": "missed, with an error in a change of 0.41 eV, against a bar of 0.30 and 0.82 for predicting no change", "least_change_taken_as_resolved": "0.45 eV"}}}, "warnings": ["Nothing tests how far the two crystals would react in time, or whether this interface could be grown. Other faces, endings or oxygen contents can give very different values."], "substrate": {"formula": "NiSi2", "space_group": "Fm-3m", "lattice_lengths_A": [5.375, 5.375, 5.375], "face": "(111)", "cells_in_the_ending": 1, "outer_planes_before_relaxing": "Si, Ni at 0.8 Å, Si at 1.6 Å", "on_the_relaxed_bare_face": "each element's outermost atom lies at a depth of 0.0 Å for Si and 0.7 Å for Ni", "bare_work_function_eV": 4.65}, "film": {"formula": "CoSi2", "space_group": "Fm-3m", "lattice_lengths_A": [5.308, 5.308, 5.308], "face": "(111)", "cells_in_the_ending": 1, "outer_planes_before_relaxing": "Si, Co at 0.8 Å, Si at 1.5 Å", "on_the_relaxed_bare_face": "each element's outermost atom lies at a depth of 0.0 Å for Si and 0.6 Å for Co", "note": "The lattice lengths are the unstrained crystal's, and the bare levels the strained film's.", "bare_work_function_eV": 5.19}, "fit": "1 cell of CoSi₂(111) on 1 of NiSi₂(111), with [01-1] along [10-1], in 12.5 Å² and 24 atoms; the film is strained by +1.2% and +1.2% in the plane and −0.7% along its normal", "values": {"work_of_separation_J_per_m2": 3.47, "shortest_distance_across_A": 2.23, "contact_potential_eV": 0.54}, "standard_errors": {}, "definitions": {"work_of_separation_J_per_m2": "The energy to part the interface into two relaxed slabs, with the film still strained.", "shortest_distance_across_A": "The shortest distance between an atom of the substrate and one of the film.", "contact_potential_eV": "The film's work function less the substrate's, on the bare faces that join."}, "search": ["the learned potential PET-MAD, with D3's dispersion, relaxed 32 placings, and has a work of separation of 3.69 J/m² for this one", "NiSi₂ ends, before relaxing and in one cell of its face, in Si, Ni at 0.8 Å, Si at 1.6 Å", "CoSi₂ ends, before relaxing and in one cell of its face, in Si, Co at 0.8 Å, Si at 1.5 Å"], "other_endings": [], "bonding": "shortest distance across 2.23 Å (Co–Si, the film's atom first); contacts within 1.17 times their covalent radii and 0.7 Å of both atoms' shortest: Co–Si 8.0 per nm² at 2.23 Å, Si–Ni 8.0 per nm² at 2.39 Å", "structure": {"cell_A": [[3.8, 0.0, 0.0], [-1.9, 3.291, 0.0], [0.0, 0.0, 35.84]], "symbols": "Si Ni Si Si Ni Si Si Ni Si Si Ni Si Si Co Si Si Co Si Si Co Si Si Co Si", "substrate_atoms": 12, "positions_from_the_learned_potential_A": [[-0.0, 2.2, 6.56], [3.8, 0.0, 7.32], [1.9, 1.1, 8.04], [3.8, 0.0, 9.61], [1.9, 1.1, 10.41], [-0.0, 2.2, 11.16], [1.9, 1.1, 12.71], [-0.0, 2.19, 13.47], [-1.9, 3.29, 14.23], [0.0, 2.19, 15.81], [-1.9, 3.29, 16.52], [1.9, 1.1, 17.34], [0.01, 2.19, 29.28], [1.92, 1.09, 28.68], [-1.89, 3.29, 27.93], [1.91, 1.1, 26.38], [-1.89, 3.29, 25.63], [0.01, 2.19, 24.89], [-1.89, 3.29, 23.34], [0.01, 2.19, 22.6], [1.91, 1.1, 21.88], [0.01, 2.19, 20.34], [1.91, 1.09, 19.56], [-1.89, 3.29, 18.9]], "relaxed_positions_A": [[-0.0, 2.2, 6.56], [3.8, 0.0, 7.32], [1.9, 1.1, 8.04], [3.8, 0.0, 9.61], [1.9, 1.1, 10.41], [-0.0, 2.2, 11.16], [1.89, 1.1, 12.71], [-0.01, 2.2, 13.48], [-1.91, 3.29, 14.24], [-0.01, 2.2, 15.81], [-1.91, 3.3, 16.53], [1.89, 1.1, 17.36], [-0.01, 2.2, 29.33], [1.89, 1.1, 28.73], [-1.91, 3.3, 27.98], [1.89, 1.11, 26.43], [-1.91, 3.3, 25.68], [-0.01, 2.2, 24.94], [-1.89, 3.29, 23.38], [0.01, 2.19, 22.65], [1.9, 1.1, 21.91], [0.0, 2.2, 20.37], [1.9, 1.1, 19.59], [-1.9, 3.3, 18.92]], "largest_force_eV_per_A": 0.042}, "run_times": ["structure search with the learned potential PET-MAD and D3 (24 atoms): 62 s on 16 vCPUs (AMD EPYC).", "r²SCAN+rVV10 relaxation of a slab in our DFT code, 3 runs (12 to 24 atoms): 21 to 72 s each on 16 vCPUs (AMD EPYC, Intel Xeon).", "r²SCAN+rVV10 single point of a slab in our DFT code, 3 runs (12 to 24 atoms): 7 to 39 s each on 16 vCPUs (AMD EPYC, Intel Xeon)."]}